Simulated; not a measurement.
{"series": "Knocking atoms off bare monoclinic ZrO₂(-111), then modified (O replaced by 2 F: 14 in the cell, or 10.5 per nm²), along the normal", "what_changes": "the kicked atoms", "about": "These values are gathered from the members' own records, and the series may have further members that aren't given here. A pair of members is compared in the methods that have both. The methods disagree on it if two put it in opposite orders, each by more than any stated margin, and it's otherwise too close to tell if one is within that margin. Signs are counted likewise. A percentage is null where the mean size is within the margin. Agreement between methods doesn't show that they're right.", "quantities": [{"quantity": "the least kick that takes it off, in eV", "methods_and_checks": ["Molecular dynamics in r²SCAN in VASP, on few k-points, with each threshold found to within 3%. Where surfaces are compared, each has one site, chosen for its few bonds to the host, and beside a foreign atom if any is. It needn't be the easiest site. A group's atoms all get the same velocity, and the threshold for a recoil of just one of them could be quite different. A sample was searched again in other functionals. Three thresholds in r²SCAN were checked against electron-beam damage. A threshold's largest part is the energy to free an atom, which was checked by 24 elements' cohesive energies, without zero-point or spin–orbit terms. In r²SCAN those are a mean of 0.36 eV (6%) off, and the differences between elements 0.51 eV (25%), of which 94% have the right sign. The three thresholds meet the marks that were set beforehand, and those differences miss theirs, of 20%. Neither check has a surface of this sort, so it's unchecked."], "members": [{"member": "ZrF from atom 76, with 8 bonds to F, O and Zr", "note": "ZrF₂O leaves. Its own record lists doubts.", "r²SCAN": 19.3}, {"member": "ZrF from atom 79, with 6 bonds to F", "note": "ZrF₄ leaves. Its own record lists doubts.", "r²SCAN": 8.07}]}, {"quantity": "the frozen removal energy, in eV", "methods_and_checks": ["In VASP, on few k-points. The energy to take the kicked atoms far away with every atom frozen, theirs and the slab's, as single points on the r²SCAN structure. The slab and the free atoms are each neutral, and each the lowest that a few starting spins led to. The other methods start from r²SCAN's electronic states, and only rVV10 has long-range dispersion. Nothing relaxes, so it's more than a desorption energy. It can't be measured."], "members": [{"member": "ZrF from atom 76, with 8 bonds to F, O and Zr", "note": "Its own record lists doubts.", "r²SCAN": 21.41, "r²SCAN+rVV10": 21.87, "PBEsol": 21.43, "RPBE": 18.72, "HSE06": 21.48}, {"member": "ZrF from atom 79, with 6 bonds to F", "note": "Its own record lists doubts.", "r²SCAN": 22.62, "r²SCAN+rVV10": 22.9, "PBEsol": 21.91, "RPBE": 20.04, "HSE06": 23.3}], "agreement": {"margin": 0.1, "all methods": {"on_each_member's_sign": {"agree": 2, "disagree": 0}, "on_each_pair's_order": {"agree": 1, "disagree": 0}}, "r²SCAN+rVV10 against r²SCAN": {"on_each_member's_sign": {"agree": 2, "disagree": 0}, "on_each_pair's_order": {"agree": 1, "disagree": 0}, "mean_difference": 0.37, "mean_absolute_difference_as_percent_of_the_mean_size": 1.7, "mean_absolute_difference_in_changes_between_members_as_percent_of_their_mean_size": 14.9}, "PBEsol against r²SCAN": {"on_each_member's_sign": {"agree": 2, "disagree": 0}, "on_each_pair's_order": {"agree": 1, "disagree": 0}, "mean_difference": -0.345, "mean_absolute_difference_as_percent_of_the_mean_size": 1.7, "mean_absolute_difference_in_changes_between_members_as_percent_of_their_mean_size": 60.3}, "RPBE against r²SCAN": {"on_each_member's_sign": {"agree": 2, "disagree": 0}, "on_each_pair's_order": {"agree": 1, "disagree": 0}, "mean_difference": -2.64, "mean_absolute_difference_as_percent_of_the_mean_size": 12.0, "mean_absolute_difference_in_changes_between_members_as_percent_of_their_mean_size": 9.1}, "HSE06 against r²SCAN": {"on_each_member's_sign": {"agree": 2, "disagree": 0}, "on_each_pair's_order": {"agree": 1, "disagree": 0}, "mean_difference": 0.375, "mean_absolute_difference_as_percent_of_the_mean_size": 1.7, "mean_absolute_difference_in_changes_between_members_as_percent_of_their_mean_size": 50.4}}}]}